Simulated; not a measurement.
{"fragment": "CH3N", "formula": "CH3N", "face": "NbSi₂(10-12)", "about": "Part of a network of reactions for the thermal atomic layer deposition of NbSi2 on itself. The slab was cut from the crystal at rev-vdW-DF2's lattice (a = 4.810, c = 6.607 Å), and is 7.6 Å thick, with its lowest 52% of atoms held and Si outermost. In rev-vdW-DF2 it had the lowest surface energy, by only 1 to 3%, of 24 endings of 6 low-index faces that aren't polar, each in its smallest cell, at chemical potentials midway between those of the film's equilibria with its two neighbouring solids. In rev-vdW-DF2's tests of this slab with Cl, CO and an adatom, a finer k-mesh than the energies' moved an energy of adsorption by up to 0.006 eV (0.5%), a wider cell (where the site was the same) by 0.01 eV (1.0%), and more held layers by 0.03 eV (2.5%), where the percentages are of those energies' mean size.", "method": "Plane-wave PAW DFT. rev-vdW-DF2 made the structures and vibrations, from starts that learned potentials proposed, and r²SCAN+rVV10, optB88-vdW and RPBE are single points on those structures. optB88-vdW is close kin to rev-vdW-DF2, so their agreement shows little, and RPBE has no dispersion, so it binds large fragments too weakly. A star marks what is adsorbed. Each fragment is alone in its cell on a clean face, where a film that grows is crowded and rough. Energies are electronic, with no zero-point energy unless they say so. The slab is Nb27Si60, with its lowest 45 atoms held, in a cell of 1.53 nm² by 22.5 Å, with a dipole correction. Its k-mesh is 2×2 shifted for structures and 3×3 shifted for energies, which are extrapolated from a Gaussian smearing of 0.2 eV. Each energy had a search for lower electronic states. rev-vdW-DF2's also tested for a magnet, and the other methods have spin only where it found one. Free molecules and solids were relaxed in rev-vdW-DF2 too, in cells and meshes of their own, and each method has one cutoff for them and the slab. Atoms count as bonded within 1.22 times the sum of their covalent radii plus 0.1 Å, and hollows of different stacking aren't told apart. Wavenumbers are with the slab held still, so by the reduced mass the stretch of a bond to one of its atoms is too low, by up to about half where that atom is much the lighter.", "search": "The learned potential PET-MAD relaxed 40 starts, which were made by docking it at random sites. It then tried 16 changes to the lowest. Another learned potential relaxed 96 more starts. DFT relaxed 2 of the proposed structures.", "known_errors": ["Against 9 binding energies of H, O and small molecules on Ru, Rh and Ir, derived from measurements, the mean absolute error was 0.33 eV (29% of the mean size) in rev-vdW-DF2, 0.49 (43%) in r²SCAN+rVV10, 0.33 (29%) in optB88-vdW and 0.29 (25%) in RPBE. In rev-vdW-DF2, all of them were too strong. RPBE's error is mostly that of NH₃ and two alkanes, which it binds too weakly or not at all. In rev-vdW-DF2, 7 differences between them of over 0.2 eV (0.61 on average) were 25% off, and 100% had the right sign. So rev-vdW-DF2 missed our pass mark (0.2 eV and 25%, with differences under 50% off and 85% right in sign). Trends between faces are barely tested. No measured case had a halogen, a precursor or a large ligand, or was on Mo or a compound.", "A random 75 early fragments were searched again, about three times as hard and from another seed. In rev-vdW-DF2 that found a state over 0.1 eV lower (3% of a mean formation energy) in 6 of them, by at most 0.8 eV. The larger ones among them had had about 50 to 65 starts on PET-MAD, where later ones have 112."], "first_starts_that_became_something_else_on_PET-MAD": {"CN* + 3 H*": 1}, "formation_energy_eV": {"reaction": "CH4(g) + NH3(g) → CH3N* + 2 H2(g)", "rev-vdW-DF2": -0.16, "r²SCAN+rVV10": -0.06, "optB88-vdW": -0.24, "RPBE": 0.69, "range": "0.93 eV, 323% of their mean size (0.18 eV without RPBE)", "signs": "differ, but only by RPBE's"}, "in_rev-vdW-DF2": {"bonded": "N to 1 Nb and 2 Si", "bonds_to_the_slab_Å": {"N5–Si(s)": [1.8, 1.86], "N5–Nb(s)": [2.31]}, "own_bonds_Å": {"C1–H2": 1.1, "C1–H3": 1.1, "C1–H4": 1.1, "C1–N5": 1.49}, "bader_charge_e": -1.44, "bader_charges_e": {"C1": 0.3, "H2": 0.02, "H3": 0.02, "H4": 0.02, "N5": -1.8}, "work_function_eV": {"clean": 4.98, "with_it": 4.72}, "d_band_centre_of_the_bonded_atoms_when_clean_eV": 0.59, "largest_move_of_a_slab_atom_Å": 0.54, "wavenumbers_cm-1": "144 182 196 340 386 551 1011 1093 1114 1395 1429 1434 2913 2986 2994", "poses_and_their_eV_above_it_on_the_structures_mesh": [["N to 2 Nb and 1 Si", -0.03], ["N to 1 Nb and 2 Si", 0.0]], "structure_Å": "C1 0.00 0.00 1.58; H2 -0.15 0.82 2.30; H3 -0.52 -0.90 1.95; H4 1.07 -0.23 1.51; N5 -0.53 0.37 0.24; Nb(s) -0.64 -1.05 -1.58; Si(s) 0.26 1.69 -0.70; Si(s) -2.38 0.27 0.04"}, "run_times": ["a search for a fragment's poses with the learned potential PET-MAD (92 atoms): 144 s on 16 vCPUs (AMD EPYC).", "relaxations with a learned potential, and not DFT (92 atoms): 15 s on one shared H100.", "rev-vdW-DF2 relaxation of a slab, 3 runs (87 to 92 atoms): 33 to 81 s each on 16 vCPUs (AMD EPYC).", "rev-vdW-DF2 single point on a slab, with a search for lower electronic states, 4 runs (87 to 92 atoms): 16 to 181 s each on 16 vCPUs (AMD EPYC).", "r²SCAN+rVV10 single point on a slab, with a search for lower electronic states, 2 runs (87 to 92 atoms): 116 to 126 s each on 16 vCPUs (AMD EPYC).", "optB88-vdW single point on a slab, with a search for lower electronic states, 2 runs (87 to 92 atoms): 36 to 52 s each on 16 vCPUs (AMD EPYC).", "RPBE single point on a slab, with a search for lower electronic states, 2 runs (87 to 92 atoms): 31 s each on 16 vCPUs (AMD EPYC).", "rev-vdW-DF2 force constants of an adsorbate by finite differences in the DFT code (92 atoms): 333 s on 16 vCPUs (AMD EPYC)."]}